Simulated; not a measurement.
{"formula": "CsZnFe2Cl8", "space_group": "C2/m", "property": "electric field gradients and quadrupole couplings", "method": {"name": "r²SCAN+U+rVV10 (U = 2.5 eV on Fe)", "program": "dft", "known_error": "In our tests on 74 crystals, none a known magnet or with a U, 83 quadrupole couplings lay typically 10% from the measured ones, but small ones can be far off, and in four salts with nearly degenerate d orbitals Fe's Mössbauer splittings were mostly 1.6 to 3 times too large."}, "notes": ["The gradients are for atoms at rest. Vzz is the tensor's principal value of largest size. A coupling is the size of eQVzz/h, for the isotope's tabulated quadrupole moment Q (Stone, IAEA, INDC(NDS)-0833, 2021). A site's number counts its element's sites in the structure's order.", "The gradients are those of the magnetic state, whose order, uneven filling of the orbitals or slight distortion can give a site a gradient or an asymmetry that the structure's symmetry forbids. Where it makes a site's atoms differ, the largest is given. An NQR line leaves out the hyperfine field of that order, which would split it.", "The remaining notes are on the crystal's structure and ground state.", "r²SCAN+U+rVV10 can choose the wrong magnetic order, or give one to a crystal that really has none."], "caution": "Some of these results are doubtful; see the notes after them.", "structure": {"cell": {"a": 10.184, "b": 6.981, "c": 9.43, "beta": 101.82}, "sites": [["Cs", "2a", 0, 0, 0], ["Zn", "2c", 0, 0, 0.5], ["Fe", "4i", 0.3971, 0, 0.6995], ["Cl", "4i", 0.2356, 0, 0.494], ["Cl", "4i", 0.3267, 0, 0.9073], ["Cl", "8j", 0.0384, 0.2473, 0.6924]], "relaxed_in": "r²SCAN+U+rVV10 (U = 2.5 eV on Fe)", "starting_structure": "a calculated one from the Alexandria database"}, "values": {"sites": {"Cs": {"Vzz_1e21_V_per_m2": -7.15, "asymmetry": 0.76, "isotope": "133Cs", "quadrupole_coupling_size_MHz": 0.593, "highest_NQR_line_MHz": 0.119}, "Zn": {"Vzz_1e21_V_per_m2": -1.78, "asymmetry": 0.4, "isotope": "67Zn", "quadrupole_coupling_size_MHz": 5.26, "highest_NQR_line_MHz": 1.53}, "Fe": {"Vzz_1e21_V_per_m2": 10.4, "asymmetry": 0.35}, "Cl1": {"Vzz_1e21_V_per_m2": 10.1, "asymmetry": 0.71, "Vzz_axis": "at 26° to its shortest bond (to Fe)", "isotope": "35Cl", "quadrupole_coupling_size_MHz": 19.9, "highest_NQR_line_MHz": 10.8}, "Cl2": {"Vzz_1e21_V_per_m2": 8.99, "asymmetry": 0.28, "Vzz_axis": "towards a neighbouring Fe", "isotope": "35Cl", "quadrupole_coupling_size_MHz": 17.8, "highest_NQR_line_MHz": 9.0}, "Cl3": {"Vzz_1e21_V_per_m2": 10.3, "asymmetry": 0.56, "Vzz_axis": "at 26° to its shortest bond (to Fe)", "isotope": "35Cl", "quadrupole_coupling_size_MHz": 20.3, "highest_NQR_line_MHz": 10.7}}}, "ground_state": {"method": "r²SCAN+U+rVV10", "program": "dft", "energy_above_hull_meV_per_atom": 101, "magnetic_order": "ferromagnetic", "kind_of_order_is_decided_in_this_method": false}, "notes_on_the_results": {"notes": ["By Löwdin's projections, Cl1's p orbital along the axis of Vzz holds 1.78 electrons, and the two across it 1.91 each on average; Cl2's p orbital along the axis of Vzz holds 1.76 electrons, and the two across it 1.89 each on average; Cl3's p orbital along the axis of Vzz holds 1.78 electrons, and the two across it 1.90 each on average. These counts move charge from anions to cations, so they compare only between sites with like neighbours, and to about 0.03 electron. In our tests an imbalance of under 0.2 electron followed the gradient poorly.", "At Cs, Zn and Fe, a coarser mesh of k-points may change the gradient by up to a quarter, or by 0.04 × 10²¹ V/m² where it is small.", "The remaining notes are on the crystal's structure and ground state.", "The magnetic order is undecided, since the lowest states are too close to rank with confidence.", "The electrons with a U may settle in several states, and this is the lowest that a search found in this cell.", "The ground state's Fermi level lies about 0.1 eV above a gap of about 1.2 eV, with 1 electron between them for every 12 atoms, and about 0.1 eV below a gap of about 1.4 eV, with 1 hole between them for every 12 atoms.", "The crystal comes out as a metal with its U, which suits insulators: a U favours moments, and an order of charges or orbitals that would open a gap can be missed."]}, "run_times": {"this_property": ["r²SCAN+U+rVV10 single point with electric field gradients, 2 runs (12 atoms, spin-polarised): 73 s (720 k-points) and 91 s (288 k-points) on 16 vCPUs.", "r²SCAN+U+rVV10 single point (12 atoms, 288 k-points, spin-polarised): 1.9 min on 16 vCPUs (Intel Xeon).", "Together these used 73 vCPU-minutes."]}}